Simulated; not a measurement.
{"material": "amorphous B₀.₆Al₀.₄O₁.₅ on GaN", "family": "amorphous insulators on GaN and silicon carbide", "design": {"channel": "GaN", "host": "B", "guest": "Al", "share": 0.4, "nitrogen": 0}, "what": "one periodic stack of amorphous B₀.₆Al₀.₄O₁.₅ and GaN(0001), with two interfaces", "formula": "Al22Ga120B32H18N120O90", "method": "Quenched from the melt with the learned potential PET-MAD, and partly relaxed in r²SCAN with the channel's inner planes held. The barriers use this stack's line-up, HSE06 edges for the channel, and dielectric-dependent PBE0 edges for the vibrating glass. The channel is two mirrored halves, whose backs are capped with hydrogen and face each other across a gap.", "check_against_measurements": {"summary": "Barriers for holes were compared with 18 photoemission values from three groups, mostly of simple oxides on GaN. A change of insulator within one group's values was 0.63 eV off, against 1.03 eV for predicting no change, but among the metal oxides alone it was hardly better than predicting no change. Barriers for electrons failed the same check (1.6 eV off, no better than no change), and oxynitrides, the interface's own dipole and the other properties are unchecked.", "properties": {"barrier for holes": {"bar": "missed, with an error in a change of 0.63 eV, where 0.5 was allowed and predicting no change gives 1.03", "least_change_taken_as_resolved": "0.65 eV"}}, "failed": {"barrier for electrons": "an error in a change of 1.63 eV, against a bar of 0.50 and 1.60 for predicting no change"}}, "known_limit": "Against 12 measured cases on GaN and SiC, ten of this method's conduction edges were within about 0.8 eV, as often high as low. MgO's was about 3 eV too low, and that of an oxide of Al and Ti 1.5 eV too high. So a change in the barrier for electrons between insulators was no better than predicting none.", "caveats": ["By our own rule, a cell is partly crystallised if its cations' strongest Bragg peak is over half a perfect crystal's. Glassy ones have 0.15 to 0.4 of it, and some lie between.", "The hybrid's gaps of these glasses can miss those of real films by about 2 eV either way. Silica's is 9.9 eV against a measured 8.9 (Afanas'ev and Stesmans, 2000), and MgO's barriers on GaN are 2.3 eV for holes and 0.1 for electrons, against a measured 1.2 and 2.8 (Supardan and colleagues, 2019)."], "quench_ps": 13.8, "partly_crystallised": false, "strongest_bragg_peak_of_the_cations": 0.149, "barriers_ev": {"electrons": 3.996, "holes": 1.67}, "r2scan_gap_at_one_k_point_ev": 1.691, "largest_force_left_ev_angstrom": 0.075, "structure_from_learned_potential": {"lattice_angstrom": [[9.567, 5.524, 0.0], [-9.567, 5.524, 0.0], [0.0, 0.0, 47.33]], "sites_fractional": [["Ga", 0.9984, 0.5015, 0.5925], ["Ga", 0.1588, 0.8313, 0.5943], ["Ga", 0.0047, 0.9994, 0.5916], ["Ga", 0.1599, 0.3259, 0.5932], ["Ga", 0.3336, 0.6732, 0.5923], ["Ga", 0.3359, 0.1716, 0.5904], ["Ga", 0.5033, 0.5043, 0.593], ["Ga", 0.6706, 0.8363, 0.5923], ["Ga", 0.4989, 0.9975, 0.5904], ["Ga", 0.6614, 0.3268, 0.5924], ["Ga", 0.8219, 0.6584, 0.5945], ["Ga", 0.8379, 0.1754, 0.5909], ["N", 0.1657, 0.6702, 0.5793], ["N", 0.3297, 0.9984, 0.5803], ["N", 0.1694, 0.168, 0.5777], ["N", 0.3298, 0.5, 0.582], ["N", 0.5018, 0.8325, 0.5783], ["N", 0.5019, 0.3371, 0.5782], ["N", 0.6655, 0.6694, 0.5781], ["N", 0.8391, 0.0063, 0.58], ["N", 0.6641, 0.1631, 0.5779], ["N", 0.8288, 0.4943, 0.5798], ["N", 0.991, 0.8244, 0.5795], ["N", 0.0044, 0.3394, 0.5779], ["Ga", 0.1663, 0.6673, 0.5381], ["Ga", 0.3321, 0.9991, 0.5381], ["Ga", 0.1669, 0.1672, 0.5373], ["Ga", 0.3328, 0.4997, 0.539], ["Ga", 0.5006, 0.8328, 0.5374], ["Ga", 0.5009, 0.3345, 0.5375], ["Ga", 0.6671, 0.6669, 0.5378], ["Ga", 0.8342, 0.0008, 0.5382], ["Ga", 0.6666, 0.1667, 0.5373], ["Ga", 0.8328, 0.4995, 0.5384], ["Ga", 0.9983, 0.8312, 0.5384], ["Ga", 0.0011, 0.3346, 0.5375], ["N", 0.0, 0.5, 0.5244], ["N", 0.1667, 0.8333, 0.5244], ["N", 0.0, 0.0, 0.5244], ["N", 0.1667, 0.3333, 0.5244], ["N", 0.3333, 0.6667, 0.5244], ["N", 0.3333, 0.1667, 0.5244], ["N", 0.5, 0.5, 0.5244], ["N", 0.6667, 0.8333, 0.5244], ["N", 0.5, 0.0, 0.5244], ["N", 0.6667, 0.3333, 0.5244], ["N", 0.8333, 0.6667, 0.5244], ["N", 0.8333, 0.1667, 0.5244], ["Ga", 0.0, 0.5, 0.4831], ["Ga", 0.1667, 0.8333, 0.4831], ["Ga", 0.0, 0.0, 0.4831], ["Ga", 0.1667, 0.3333, 0.4831], ["Ga", 0.3333, 0.6667, 0.4831], ["Ga", 0.3333, 0.1667, 0.4831], ["Ga", 0.5, 0.5, 0.4831], ["Ga", 0.6667, 0.8333, 0.4831], ["Ga", 0.5, 0.0, 0.4831], ["Ga", 0.6667, 0.3333, 0.4831], ["Ga", 0.8333, 0.6667, 0.4831], ["Ga", 0.8333, 0.1667, 0.4831], ["N", 0.1667, 0.6667, 0.4695], ["N", 0.3333, 1.0, 0.4695], ["N", 0.1667, 0.1667, 0.4695], ["N", 0.3333, 0.5, 0.4695], ["N", 0.5, 0.8333, 0.4695], ["N", 0.5, 0.3333, 0.4695], ["N", 0.6667, 0.6667, 0.4695], ["N", 0.8333, 1.0, 0.4695], ["N", 0.6667, 0.1667, 0.4695], ["N", 0.8333, 0.5, 0.4695], ["N", 0.0, 0.8333, 0.4695], ["N", 1.0, 0.3333, 0.4695], ["Ga", 0.1667, 0.6667, 0.4282], ["Ga", 0.3333, 1.0, 0.4282], ["Ga", 0.1667, 0.1667, 0.4282], ["Ga", 0.3333, 0.5, 0.4282], ["Ga", 0.5, 0.8333, 0.4282], ["Ga", 0.5, 0.3333, 0.4282], ["Ga", 0.6667, 0.6667, 0.4282], ["Ga", 0.8333, 1.0, 0.4282], ["Ga", 0.6667, 0.1667, 0.4282], ["Ga", 0.8333, 0.5, 0.4282], ["Ga", 0.0, 0.8333, 0.4282], ["Ga", 1.0, 0.3333, 0.4282], ["N", 0.0, 0.5, 0.4147], ["N", 0.1667, 0.8333, 0.4147], ["N", 0.0, 0.0, 0.4147], ["N", 0.1667, 0.3333, 0.4147], ["N", 0.3333, 0.6667, 0.4147], ["N", 0.3333, 0.1667, 0.4147], ["N", 0.5, 0.5, 0.4147], ["N", 0.6667, 0.8333, 0.4147], ["N", 0.5, 0.0, 0.4147], ["N", 0.6667, 0.3333, 0.4147], ["N", 0.8333, 0.6667, 0.4147], ["N", 0.8333, 0.1667, 0.4147], ["Ga", 0.0, 0.5, 0.3733], ["Ga", 0.1667, 0.8333, 0.3733], ["Ga", 0.0, 0.0, 0.3733], ["Ga", 0.1667, 0.3333, 0.3733], ["Ga", 0.3333, 0.6667, 0.3733], ["Ga", 0.3333, 0.1667, 0.3733], ["Ga", 0.5, 0.5, 0.3733], ["Ga", 0.6667, 0.8333, 0.3733], ["Ga", 0.5, 0.0, 0.3733], ["Ga", 0.6667, 0.3333, 0.3733], ["Ga", 0.8333, 0.6667, 0.3733], ["Ga", 0.8333, 0.1667, 0.3733], ["N", 0.1667, 0.6667, 0.3598], ["N", 0.3333, 1.0, 0.3598], ["N", 0.1667, 0.1667, 0.3598], ["N", 0.3333, 0.5, 0.3598], ["N", 0.5, 0.8333, 0.3598], ["N", 0.5, 0.3333, 0.3598], ["N", 0.6667, 0.6667, 0.3598], ["N", 0.8333, 1.0, 0.3598], ["N", 0.6667, 0.1667, 0.3598], ["N", 0.8333, 0.5, 0.3598], ["N", 0.0, 0.8333, 0.3598], ["N", 1.0, 0.3333, 0.3598], ["H", 0.3333, 1.0, 0.3382], ["H", 0.1667, 0.1667, 0.3382], ["H", 0.3333, 0.5, 0.3382], ["H", 0.5, 0.8333, 0.3382], ["H", 0.6667, 0.6667, 0.3382], ["H", 0.6667, 0.1667, 0.3382], ["H", 0.8333, 0.5, 0.3382], ["H", 0.0, 0.8333, 0.3382], ["H", 1.0, 0.3333, 0.3382], ["Ga", 0.9865, 0.4848, 0.0], ["Ga", 0.1647, 0.8297, 0.0005], ["Ga", 0.9986, 0.0066, 0.9983], ["Ga", 0.1657, 0.3373, 0.9987], ["Ga", 0.3289, 0.6656, 0.0043], ["Ga", 0.3343, 0.1641, 0.0003], ["Ga", 0.4994, 0.4932, 0.9983], ["Ga", 0.6614, 0.8219, 0.0021], ["Ga", 0.4924, 0.9931, 0.0025], ["Ga", 0.6652, 0.3305, 0.0008], ["Ga", 0.8328, 0.6653, 0.9988], ["Ga", 0.8274, 0.1559, 0.0009], ["N", 0.1541, 0.6571, 0.0135], ["N", 0.328, 0.994, 0.0148], ["N", 0.1686, 0.1703, 0.0122], ["N", 0.3378, 0.4996, 0.0134], ["N", 0.4967, 0.8294, 0.0159], ["N", 0.5008, 0.3326, 0.0137], ["N", 0.6632, 0.6559, 0.0133], ["N", 0.8284, 0.9915, 0.0147], ["N", 0.6624, 0.1617, 0.0131], ["N", 0.8291, 0.4984, 0.0141], ["N", 0.9997, 0.8367, 0.012], ["N", 0.9947, 0.3231, 0.0137], ["Ga", 0.1639, 0.6654, 0.0551], ["Ga", 0.3325, 0.9994, 0.0555], ["Ga", 0.1667, 0.1672, 0.054], ["Ga", 0.3347, 0.499, 0.0549], ["Ga", 0.5004, 0.8333, 0.0562], ["Ga", 0.5004, 0.334, 0.0548], ["Ga", 0.6661, 0.6643, 0.0546], ["Ga", 0.8334, 0.9991, 0.0552], ["Ga", 0.6667, 0.1665, 0.055], ["Ga", 0.8329, 0.5004, 0.0549], ["Ga", 0.9995, 0.8342, 0.0541], ["Ga", 0.9999, 0.332, 0.0548], ["N", 0.0, 0.5, 0.0684], ["N", 0.1667, 0.8333, 0.0684], ["N", 0.0, 0.0, 0.0684], ["N", 0.1667, 0.3333, 0.0684], ["N", 0.3333, 0.6667, 0.0684], ["N", 0.3333, 0.1667, 0.0684], ["N", 0.5, 0.5, 0.0684], ["N", 0.6667, 0.8333, 0.0684], ["N", 0.5, 0.0, 0.0684], ["N", 0.6667, 0.3333, 0.0684], ["N", 0.8333, 0.6667, 0.0684], ["N", 0.8333, 0.1667, 0.0684], ["Ga", 0.0, 0.5, 0.1097], ["Ga", 0.1667, 0.8333, 0.1097], ["Ga", 0.0, 0.0, 0.1097], ["Ga", 0.1667, 0.3333, 0.1097], ["Ga", 0.3333, 0.6667, 0.1097], ["Ga", 0.3333, 0.1667, 0.1097], ["Ga", 0.5, 0.5, 0.1097], ["Ga", 0.6667, 0.8333, 0.1097], ["Ga", 0.5, 0.0, 0.1097], ["Ga", 0.6667, 0.3333, 0.1097], ["Ga", 0.8333, 0.6667, 0.1097], ["Ga", 0.8333, 0.1667, 0.1097], ["N", 0.1667, 0.6667, 0.1233], ["N", 0.3333, 1.0, 0.1233], ["N", 0.1667, 0.1667, 0.1233], ["N", 0.3333, 0.5, 0.1233], ["N", 0.5, 0.8333, 0.1233], ["N", 0.5, 0.3333, 0.1233], ["N", 0.6667, 0.6667, 0.1233], ["N", 0.8333, 1.0, 0.1233], ["N", 0.6667, 0.1667, 0.1233], ["N", 0.8333, 0.5, 0.1233], ["N", 0.0, 0.8333, 0.1233], ["N", 1.0, 0.3333, 0.1233], ["Ga", 0.1667, 0.6667, 0.1646], ["Ga", 0.3333, 1.0, 0.1646], ["Ga", 0.1667, 0.1667, 0.1646], ["Ga", 0.3333, 0.5, 0.1646], ["Ga", 0.5, 0.8333, 0.1646], ["Ga", 0.5, 0.3333, 0.1646], ["Ga", 0.6667, 0.6667, 0.1646], ["Ga", 0.8333, 1.0, 0.1646], ["Ga", 0.6667, 0.1667, 0.1646], ["Ga", 0.8333, 0.5, 0.1646], ["Ga", 0.0, 0.8333, 0.1646], ["Ga", 1.0, 0.3333, 0.1646], ["N", 0.0, 0.5, 0.1781], ["N", 0.1667, 0.8333, 0.1781], ["N", 0.0, 0.0, 0.1781], ["N", 0.1667, 0.3333, 0.1781], ["N", 0.3333, 0.6667, 0.1781], ["N", 0.3333, 0.1667, 0.1781], ["N", 0.5, 0.5, 0.1781], ["N", 0.6667, 0.8333, 0.1781], ["N", 0.5, 0.0, 0.1781], ["N", 0.6667, 0.3333, 0.1781], ["N", 0.8333, 0.6667, 0.1781], ["N", 0.8333, 0.1667, 0.1781], ["Ga", 0.0, 0.5, 0.2195], ["Ga", 0.1667, 0.8333, 0.2195], ["Ga", 0.0, 0.0, 0.2195], ["Ga", 0.1667, 0.3333, 0.2195], ["Ga", 0.3333, 0.6667, 0.2195], ["Ga", 0.3333, 0.1667, 0.2195], ["Ga", 0.5, 0.5, 0.2195], ["Ga", 0.6667, 0.8333, 0.2195], ["Ga", 0.5, 0.0, 0.2195], ["Ga", 0.6667, 0.3333, 0.2195], ["Ga", 0.8333, 0.6667, 0.2195], ["Ga", 0.8333, 0.1667, 0.2195], ["N", 0.1667, 0.6667, 0.233], ["N", 0.3333, 1.0, 0.233], ["N", 0.1667, 0.1667, 0.233], ["N", 0.3333, 0.5, 0.233], ["N", 0.5, 0.8333, 0.233], ["N", 0.5, 0.3333, 0.233], ["N", 0.6667, 0.6667, 0.233], ["N", 0.8333, 1.0, 0.233], ["N", 0.6667, 0.1667, 0.233], ["N", 0.8333, 0.5, 0.233], ["N", 0.0, 0.8333, 0.233], ["N", 1.0, 0.3333, 0.233], ["H", 0.3333, 1.0, 0.2546], ["H", 0.1667, 0.1667, 0.2546], ["H", 0.3333, 0.5, 0.2546], ["H", 0.5, 0.8333, 0.2546], ["H", 0.6667, 0.6667, 0.2546], ["H", 0.6667, 0.1667, 0.2546], ["H", 0.8333, 0.5, 0.2546], ["H", 0.0, 0.8333, 0.2546], ["H", 1.0, 0.3333, 0.2546], ["O", 0.3868, 0.5704, 0.6854], ["Al", 0.9451, 0.787, 0.8127], ["B", 0.3239, 0.058, 0.9023], ["O", 0.6458, 0.7515, 0.8192], ["Al", 0.7414, 0.8549, 0.7899], ["B", 0.4642, 0.5112, 0.9323], ["Al", 0.4727, 0.6101, 0.8053], ["O", 0.5199, 0.9871, 0.6301], ["O", 0.8055, 0.2115, 0.7242], ["O", 0.2683, 0.3253, 0.6735], ["O", 0.6656, 0.3185, 0.96], ["O", 0.4901, 0.4446, 0.9548], ["B", 0.4757, 0.2277, 0.6436], ["O", 0.0975, 0.0066, 0.7229], ["O", 0.5106, 0.7432, 0.777], ["O", 0.6418, 0.5337, 0.6734], ["Al", 0.1907, 0.1754, 0.6508], ["O", 0.1729, 0.5088, 0.8648], ["B", 0.7501, 0.0017, 0.9014], ["O", 0.5631, 0.2694, 0.7179], ["O", 0.0351, 0.8671, 0.9533], ["B", 0.1642, 0.9028, 0.9429], ["Al", 0.6248, 0.9323, 0.9502], ["B", 0.7451, 0.9145, 0.653], ["O", 0.7186, 0.0765, 0.8207], ["O", 0.5187, 0.5219, 0.9061], ["Al", 0.0066, 0.3452, 0.6465], ["Al", 0.6818, 0.1381, 0.6467], ["Al", 0.9225, 0.6857, 0.8787], ["B", 0.3857, 0.953, 0.8088], ["O", 0.03, 0.5413, 0.8204], ["O", 0.4756, 0.855, 0.6714], ["O", 0.0937, 0.7042, 0.8694], ["O", 0.8116, 0.3391, 0.9204], ["O", 0.8441, 0.0141, 0.9222], ["O", 0.421, 0.9356, 0.7827], ["Al", 0.8908, 0.3747, 0.8104], ["O", 0.022, 0.1524, 0.7436], ["O", 0.4778, 0.9375, 0.9638], ["O", 0.7833, 0.608, 0.8101], ["O", 0.9921, 0.0899, 0.9639], ["O", 0.9327, 0.7436, 0.7497], ["Al", 0.0169, 0.5051, 0.8589], ["B", 0.7965, 0.6707, 0.7573], ["O", 0.8961, 0.3226, 0.8456], ["O", 0.141, 0.827, 0.6343], ["O", 0.027, 0.5135, 0.6311], ["O", 0.1877, 0.4302, 0.9646], ["O", 0.289, 0.8268, 0.8252], ["B", 0.1286, 0.939, 0.6448], ["O", 0.7536, 0.0134, 0.7741], ["O", 0.8597, 0.9519, 0.7196], ["B", 0.2031, 0.9888, 0.7322], ["B", 0.9978, 0.039, 0.7287], ["Al", 0.558, 0.7071, 0.7429], ["O", 0.595, 0.2488, 0.6296], ["B", 0.4118, 0.3948, 0.8458], ["B", 0.778, 0.4097, 0.9011], ["O", 0.708, 0.5972, 0.8749], ["B", 0.2552, 0.4927, 0.8462], ["B", 0.2839, 0.5508, 0.9534], ["Al", 0.1693, 0.6428, 0.6516], ["O", 0.0942, 0.2535, 0.6297], ["B", 0.9192, 0.7445, 0.9416], ["O", 0.9142, 0.4128, 0.965], ["B", 0.5747, 0.2354, 0.6912], ["O", 0.6415, 0.8011, 0.9644], ["O", 0.6866, 0.219, 0.6818], ["O", 0.203, 0.696, 0.6859], ["O", 0.4927, 0.5246, 0.7321], ["Al", 0.4693, 0.1597, 0.854], ["O", 0.1786, 0.8757, 0.7483], ["O", 0.6806, 0.8321, 0.6302], ["O", 0.3402, 0.0792, 0.7259], ["O", 0.229, 0.8463, 0.9602], ["O", 0.5256, 0.5089, 0.6309], ["O", 0.7489, 0.0342, 0.6595], ["O", 0.4312, 0.0745, 0.8218], ["B", 0.7508, 0.5003, 0.7907], ["O", 0.1819, 0.0202, 0.6676], ["O", 0.778, 0.6069, 0.6313], ["O", 0.8713, 0.4938, 0.8809], ["O", 0.4255, 0.8379, 0.875], ["O", 0.6493, 0.747, 0.7082], ["O", 0.3734, 0.1604, 0.9643], ["O", 0.3088, 0.5831, 0.8223], ["Al", 0.2702, 0.8333, 0.8629], ["O", 0.4057, 0.2917, 0.7495], ["Al", 0.7493, 0.1587, 0.854], ["O", 0.4364, 0.7646, 0.7292], ["O", 0.6619, 0.4223, 0.9091], ["O", 0.6043, 0.9243, 0.9125], ["B", 0.4468, 0.8587, 0.6446], ["O", 0.7816, 0.0514, 0.8762], ["O", 0.2121, 0.9647, 0.9183], ["O", 0.3233, 0.0128, 0.8747], ["O", 0.7188, 0.7366, 0.7601], ["O", 0.3359, 0.741, 0.6304], ["O", 0.6261, 0.192, 0.8678], ["O", 0.9323, 0.3059, 0.6807], ["Al", 0.6996, 0.6488, 0.8393], ["B", 0.7775, 0.1084, 0.7958], ["B", 0.4333, 0.2148, 0.7312], ["O", 0.4359, 0.4739, 0.7804], ["O", 0.1865, 0.4792, 0.6578], ["B", 0.6287, 0.5136, 0.8958], ["O", 0.826, 0.652, 0.9604], ["O", 0.2225, 0.6497, 0.7721], ["O", 0.8805, 0.2428, 0.786], ["O", 0.7358, 0.5298, 0.7629], ["B", 0.8819, 0.0701, 0.9489], ["O", 0.9125, 0.9088, 0.7982], ["O", 0.4371, 0.296, 0.8545], ["Al", 0.3817, 0.7871, 0.7634], ["O", 0.8365, 0.2454, 0.6265], ["O", 0.9009, 0.7697, 0.8487], ["O", 0.7483, 0.3838, 0.7984], ["B", 0.8204, 0.2476, 0.6971], ["B", 0.0591, 0.7935, 0.7633], ["O", 0.3054, 0.6812, 0.9644], ["O", 0.2856, 0.388, 0.85], ["B", 0.8005, 0.36, 0.9488], ["Al", 0.8754, 0.1621, 0.7511], ["Al", 0.4993, 0.2813, 0.9418], ["B", 0.4597, 0.8574, 0.9018], ["B", 0.2773, 0.4508, 0.6718], ["O", 0.4729, 0.2133, 0.672], ["O", 0.0662, 0.7703, 0.7915], ["O", 0.9152, 0.7258, 0.9138], ["B", 0.6518, 0.5548, 0.6445], ["O", 0.36, 0.8192, 0.9223], ["O", 0.3552, 0.2074, 0.6301], ["O", 0.4266, 0.1831, 0.9106], ["B", 0.7787, 0.8581, 0.6995], ["O", 0.073, 0.0062, 0.6275], ["O", 0.7784, 0.0953, 0.9615], ["O", 0.3801, 0.5672, 0.9339], ["Al", 0.5418, 0.5683, 0.6954], ["B", 0.3471, 0.8247, 0.9515], ["Al", 0.3646, 0.725, 0.6952], ["O", 0.5154, 0.5174, 0.8336], ["B", 0.4449, 0.4278, 0.7551], ["Al", 0.1961, 0.6583, 0.807], ["O", 0.8095, 0.8662, 0.6718]]}, "structure_after_r2scan": {"lattice_angstrom": [[9.567, 5.524, 0.0], [-9.567, 5.524, 0.0], [0.0, 0.0, 47.33]], "sites_fractional": [["Ga", 0.0012, 0.5038, 0.5928], ["Ga", 0.1611, 0.834, 0.5945], ["Ga", 0.0065, 0.0013, 0.5919], ["Ga", 0.1624, 0.328, 0.5932], ["Ga", 0.3357, 0.6758, 0.5926], ["Ga", 0.3377, 0.1738, 0.5904], ["Ga", 0.5058, 0.5061, 0.5933], ["Ga", 0.6725, 0.8383, 0.5926], ["Ga", 0.5006, 0.9996, 0.5907], ["Ga", 0.6633, 0.329, 0.592], ["Ga", 0.825, 0.6616, 0.5943], ["Ga", 0.8399, 0.1777, 0.5911], ["N", 0.1679, 0.6727, 0.5795], ["N", 0.3318, 0.0008, 0.5803], ["N", 0.1709, 0.1697, 0.5777], ["N", 0.3324, 0.5025, 0.5821], ["N", 0.5035, 0.8348, 0.5785], ["N", 0.5037, 0.339, 0.578], ["N", 0.6675, 0.6716, 0.5782], ["N", 0.841, 0.0084, 0.5801], ["N", 0.666, 0.1649, 0.5779], ["N", 0.8314, 0.4967, 0.58], ["N", 0.9938, 0.8274, 0.5795], ["N", 0.0065, 0.3414, 0.578], ["Ga", 0.1666, 0.6677, 0.5383], ["Ga", 0.3323, 0.9994, 0.5383], ["Ga", 0.167, 0.1674, 0.5373], ["Ga", 0.3332, 0.5001, 0.5392], ["Ga", 0.5008, 0.8331, 0.5376], ["Ga", 0.501, 0.3348, 0.5375], ["Ga", 0.6672, 0.6672, 0.5379], ["Ga", 0.8344, 0.001, 0.5383], ["Ga", 0.6667, 0.1667, 0.5373], ["Ga", 0.8332, 0.4998, 0.5385], ["Ga", 0.9986, 0.8315, 0.5385], ["Ga", 0.0014, 0.335, 0.5376], ["N", 0.0, 0.5, 0.5244], ["N", 0.1667, 0.8333, 0.5244], ["N", 0.0, 0.0, 0.5244], ["N", 0.1667, 0.3333, 0.5244], ["N", 0.3333, 0.6667, 0.5244], ["N", 0.3333, 0.1667, 0.5244], ["N", 0.5, 0.5, 0.5244], ["N", 0.6667, 0.8333, 0.5244], ["N", 0.5, 0.0, 0.5244], ["N", 0.6667, 0.3333, 0.5244], ["N", 0.8333, 0.6667, 0.5244], ["N", 0.8333, 0.1667, 0.5244], ["Ga", 0.0, 0.5, 0.4831], ["Ga", 0.1667, 0.8333, 0.4831], ["Ga", 0.0, 0.0, 0.4831], ["Ga", 0.1667, 0.3333, 0.4831], ["Ga", 0.3333, 0.6667, 0.4831], ["Ga", 0.3333, 0.1667, 0.4831], ["Ga", 0.5, 0.5, 0.4831], ["Ga", 0.6667, 0.8333, 0.4831], ["Ga", 0.5, 0.0, 0.4831], ["Ga", 0.6667, 0.3333, 0.4831], ["Ga", 0.8333, 0.6667, 0.4831], ["Ga", 0.8333, 0.1667, 0.4831], ["N", 0.1667, 0.6667, 0.4695], ["N", 0.3333, 1.0, 0.4695], ["N", 0.1667, 0.1667, 0.4695], ["N", 0.3333, 0.5, 0.4695], ["N", 0.5, 0.8333, 0.4695], ["N", 0.5, 0.3333, 0.4695], ["N", 0.6667, 0.6667, 0.4695], ["N", 0.8333, 1.0, 0.4695], ["N", 0.6667, 0.1667, 0.4695], ["N", 0.8333, 0.5, 0.4695], ["N", 0.0, 0.8333, 0.4695], ["N", 1.0, 0.3333, 0.4695], ["Ga", 0.1667, 0.6667, 0.4282], ["Ga", 0.3333, 1.0, 0.4282], ["Ga", 0.1667, 0.1667, 0.4282], ["Ga", 0.3333, 0.5, 0.4282], ["Ga", 0.5, 0.8333, 0.4282], ["Ga", 0.5, 0.3333, 0.4282], ["Ga", 0.6667, 0.6667, 0.4282], ["Ga", 0.8333, 1.0, 0.4282], ["Ga", 0.6667, 0.1667, 0.4282], ["Ga", 0.8333, 0.5, 0.4282], ["Ga", 0.0, 0.8333, 0.4282], ["Ga", 1.0, 0.3333, 0.4282], ["N", 0.0, 0.5, 0.4147], ["N", 0.1667, 0.8333, 0.4147], ["N", 0.0, 0.0, 0.4147], ["N", 0.1667, 0.3333, 0.4147], ["N", 0.3333, 0.6667, 0.4147], ["N", 0.3333, 0.1667, 0.4147], ["N", 0.5, 0.5, 0.4147], ["N", 0.6667, 0.8333, 0.4147], ["N", 0.5, 0.0, 0.4147], ["N", 0.6667, 0.3333, 0.4147], ["N", 0.8333, 0.6667, 0.4147], ["N", 0.8333, 0.1667, 0.4147], ["Ga", 0.0, 0.5, 0.3733], ["Ga", 0.1667, 0.8333, 0.3733], ["Ga", 0.0, 0.0, 0.3733], ["Ga", 0.1667, 0.3333, 0.3733], ["Ga", 0.3333, 0.6667, 0.3733], ["Ga", 0.3333, 0.1667, 0.3733], ["Ga", 0.5, 0.5, 0.3733], ["Ga", 0.6667, 0.8333, 0.3733], ["Ga", 0.5, 0.0, 0.3733], ["Ga", 0.6667, 0.3333, 0.3733], ["Ga", 0.8333, 0.6667, 0.3733], ["Ga", 0.8333, 0.1667, 0.3733], ["N", 0.1667, 0.6667, 0.3598], ["N", 0.3333, 1.0, 0.3598], ["N", 0.1667, 0.1667, 0.3598], ["N", 0.3333, 0.5, 0.3598], ["N", 0.5, 0.8333, 0.3598], ["N", 0.5, 0.3333, 0.3598], ["N", 0.6667, 0.6667, 0.3598], ["N", 0.8333, 1.0, 0.3598], ["N", 0.6667, 0.1667, 0.3598], ["N", 0.8333, 0.5, 0.3598], ["N", 0.0, 0.8333, 0.3598], ["N", 1.0, 0.3333, 0.3598], ["H", 0.3333, 1.0, 0.3382], ["H", 0.1667, 0.1667, 0.3382], ["H", 0.3333, 0.5, 0.3382], ["H", 0.5, 0.8333, 0.3382], ["H", 0.6667, 0.6667, 0.3382], ["H", 0.6667, 0.1667, 0.3382], ["H", 0.8333, 0.5, 0.3382], ["H", 0.0, 0.8333, 0.3382], ["H", 1.0, 0.3333, 0.3382], ["Ga", 0.9899, 0.489, 0.9999], ["Ga", 0.1663, 0.8324, 0.0003], ["Ga", 0.0014, 0.0088, 0.9981], ["Ga", 0.1669, 0.3387, 0.9982], ["Ga", 0.3306, 0.6675, 0.0041], ["Ga", 0.3379, 0.167, 0.0003], ["Ga", 0.5014, 0.4954, 0.9983], ["Ga", 0.6635, 0.8246, 0.0018], ["Ga", 0.4946, 0.9958, 0.0023], ["Ga", 0.668, 0.3333, 0.0006], ["Ga", 0.8351, 0.6682, 0.9991], ["Ga", 0.8299, 0.1584, 0.0011], ["N", 0.1567, 0.6604, 0.0135], ["N", 0.3299, 0.9957, 0.0147], ["N", 0.1714, 0.1725, 0.0121], ["N", 0.339, 0.5016, 0.0133], ["N", 0.4985, 0.8314, 0.0157], ["N", 0.504, 0.3358, 0.0139], ["N", 0.6652, 0.6589, 0.0133], ["N", 0.8309, 0.9939, 0.0146], ["N", 0.6644, 0.164, 0.0132], ["N", 0.8313, 0.5007, 0.0141], ["N", 0.002, 0.8391, 0.0124], ["N", 0.9968, 0.3262, 0.0135], ["Ga", 0.164, 0.6658, 0.0551], ["Ga", 0.3326, 0.9995, 0.0554], ["Ga", 0.167, 0.1676, 0.0539], ["Ga", 0.3348, 0.4993, 0.0548], ["Ga", 0.5006, 0.8335, 0.056], ["Ga", 0.5009, 0.3345, 0.0548], ["Ga", 0.6662, 0.6646, 0.0546], ["Ga", 0.8336, 0.9992, 0.0551], ["Ga", 0.6667, 0.1667, 0.0549], ["Ga", 0.833, 0.5006, 0.0548], ["Ga", 0.9998, 0.8345, 0.0542], ["Ga", 0.0001, 0.3324, 0.0547], ["N", 0.0, 0.5, 0.0684], ["N", 0.1667, 0.8333, 0.0684], ["N", 0.0, 0.0, 0.0684], ["N", 0.1667, 0.3333, 0.0684], ["N", 0.3333, 0.6667, 0.0684], ["N", 0.3333, 0.1667, 0.0684], ["N", 0.5, 0.5, 0.0684], ["N", 0.6667, 0.8333, 0.0684], ["N", 0.5, 0.0, 0.0684], ["N", 0.6667, 0.3333, 0.0684], ["N", 0.8333, 0.6667, 0.0684], ["N", 0.8333, 0.1667, 0.0684], ["Ga", 0.0, 0.5, 0.1097], ["Ga", 0.1667, 0.8333, 0.1097], ["Ga", 0.0, 0.0, 0.1097], ["Ga", 0.1667, 0.3333, 0.1097], ["Ga", 0.3333, 0.6667, 0.1097], ["Ga", 0.3333, 0.1667, 0.1097], ["Ga", 0.5, 0.5, 0.1097], ["Ga", 0.6667, 0.8333, 0.1097], ["Ga", 0.5, 0.0, 0.1097], ["Ga", 0.6667, 0.3333, 0.1097], ["Ga", 0.8333, 0.6667, 0.1097], ["Ga", 0.8333, 0.1667, 0.1097], ["N", 0.1667, 0.6667, 0.1233], ["N", 0.3333, 1.0, 0.1233], ["N", 0.1667, 0.1667, 0.1233], ["N", 0.3333, 0.5, 0.1233], ["N", 0.5, 0.8333, 0.1233], ["N", 0.5, 0.3333, 0.1233], ["N", 0.6667, 0.6667, 0.1233], ["N", 0.8333, 1.0, 0.1233], ["N", 0.6667, 0.1667, 0.1233], ["N", 0.8333, 0.5, 0.1233], ["N", 0.0, 0.8333, 0.1233], ["N", 1.0, 0.3333, 0.1233], ["Ga", 0.1667, 0.6667, 0.1646], ["Ga", 0.3333, 1.0, 0.1646], ["Ga", 0.1667, 0.1667, 0.1646], ["Ga", 0.3333, 0.5, 0.1646], ["Ga", 0.5, 0.8333, 0.1646], ["Ga", 0.5, 0.3333, 0.1646], ["Ga", 0.6667, 0.6667, 0.1646], ["Ga", 0.8333, 1.0, 0.1646], ["Ga", 0.6667, 0.1667, 0.1646], ["Ga", 0.8333, 0.5, 0.1646], ["Ga", 0.0, 0.8333, 0.1646], ["Ga", 1.0, 0.3333, 0.1646], ["N", 0.0, 0.5, 0.1781], ["N", 0.1667, 0.8333, 0.1781], ["N", 0.0, 0.0, 0.1781], ["N", 0.1667, 0.3333, 0.1781], ["N", 0.3333, 0.6667, 0.1781], ["N", 0.3333, 0.1667, 0.1781], ["N", 0.5, 0.5, 0.1781], ["N", 0.6667, 0.8333, 0.1781], ["N", 0.5, 0.0, 0.1781], ["N", 0.6667, 0.3333, 0.1781], ["N", 0.8333, 0.6667, 0.1781], ["N", 0.8333, 0.1667, 0.1781], ["Ga", 0.0, 0.5, 0.2195], ["Ga", 0.1667, 0.8333, 0.2195], ["Ga", 0.0, 0.0, 0.2195], ["Ga", 0.1667, 0.3333, 0.2195], ["Ga", 0.3333, 0.6667, 0.2195], ["Ga", 0.3333, 0.1667, 0.2195], ["Ga", 0.5, 0.5, 0.2195], ["Ga", 0.6667, 0.8333, 0.2195], ["Ga", 0.5, 0.0, 0.2195], ["Ga", 0.6667, 0.3333, 0.2195], ["Ga", 0.8333, 0.6667, 0.2195], ["Ga", 0.8333, 0.1667, 0.2195], ["N", 0.1667, 0.6667, 0.233], ["N", 0.3333, 1.0, 0.233], ["N", 0.1667, 0.1667, 0.233], ["N", 0.3333, 0.5, 0.233], ["N", 0.5, 0.8333, 0.233], ["N", 0.5, 0.3333, 0.233], ["N", 0.6667, 0.6667, 0.233], ["N", 0.8333, 1.0, 0.233], ["N", 0.6667, 0.1667, 0.233], ["N", 0.8333, 0.5, 0.233], ["N", 0.0, 0.8333, 0.233], ["N", 1.0, 0.3333, 0.233], ["H", 0.3333, 1.0, 0.2546], ["H", 0.1667, 0.1667, 0.2546], ["H", 0.3333, 0.5, 0.2546], ["H", 0.5, 0.8333, 0.2546], ["H", 0.6667, 0.6667, 0.2546], ["H", 0.6667, 0.1667, 0.2546], ["H", 0.8333, 0.5, 0.2546], ["H", 0.0, 0.8333, 0.2546], ["H", 1.0, 0.3333, 0.2546], ["O", 0.395, 0.5782, 0.6869], ["Al", 0.9585, 0.8324, 0.8156], ["B", 0.3337, 0.0708, 0.9032], ["O", 0.6518, 0.772, 0.8219], ["Al", 0.7408, 0.8799, 0.7922], ["B", 0.471, 0.518, 0.9322], ["Al", 0.4877, 0.6275, 0.807], ["O", 0.5215, 0.9915, 0.6304], ["O", 0.805, 0.2262, 0.7242], ["O", 0.2756, 0.331, 0.6747], ["O", 0.6765, 0.3282, 0.96], ["O", 0.4967, 0.4511, 0.9547], ["B", 0.4807, 0.2383, 0.6432], ["O", 0.1237, 0.0507, 0.7235], ["O", 0.527, 0.7651, 0.7785], ["O", 0.6518, 0.5512, 0.6738], ["Al", 0.197, 0.1829, 0.6514], ["O", 0.1828, 0.524, 0.8654], ["B", 0.7589, 0.0173, 0.9013], ["O", 0.5827, 0.3021, 0.7167], ["O", 0.0462, 0.8802, 0.955], ["B", 0.1739, 0.9138, 0.9435], ["Al", 0.6319, 0.9412, 0.95], ["B", 0.7482, 0.922, 0.653], ["O", 0.7262, 0.0979, 0.821], ["O", 0.5279, 0.5324, 0.9061], ["Al", 0.0118, 0.3488, 0.647], ["Al", 0.6847, 0.1452, 0.6466], ["Al", 0.9355, 0.7053, 0.8794], ["B", 0.4011, 0.971, 0.8098], ["O", 0.0459, 0.5627, 0.8204], ["O", 0.4799, 0.8595, 0.6718], ["O", 0.1052, 0.722, 0.8694], ["O", 0.8218, 0.3502, 0.92], ["O", 0.8534, 0.0286, 0.9221], ["O", 0.4404, 0.9587, 0.7838], ["Al", 0.901, 0.3993, 0.8107], ["O", 0.0253, 0.1754, 0.744], ["O", 0.4833, 0.9421, 0.9637], ["O", 0.803, 0.6462, 0.8116], ["O", 0.9974, 0.1002, 0.9644], ["O", 0.958, 0.7948, 0.7518], ["Al", 0.029, 0.5247, 0.8591], ["B", 0.8227, 0.7131, 0.759], ["O", 0.9075, 0.3434, 0.8454], ["O", 0.1452, 0.8361, 0.6341], ["O", 0.0368, 0.5175, 0.6313], ["O", 0.1922, 0.4338, 0.9643], ["O", 0.3054, 0.8418, 0.8257], ["B", 0.131, 0.9459, 0.6449], ["O", 0.7561, 0.0373, 0.7741], ["O", 0.88, 0.9739, 0.718], ["B", 0.2254, 0.028, 0.733], ["B", 0.0127, 0.0671, 0.7287], ["Al", 0.576, 0.7304, 0.7439], ["O", 0.598, 0.254, 0.6291], ["B", 0.4283, 0.413, 0.8478], ["B", 0.7889, 0.4228, 0.901], ["O", 0.7228, 0.6155, 0.8762], ["B", 0.2682, 0.5075, 0.8479], ["B", 0.2884, 0.5547, 0.9532], ["Al", 0.1771, 0.642, 0.653], ["O", 0.1019, 0.2619, 0.6302], ["B", 0.9302, 0.7577, 0.9426], ["O", 0.9274, 0.4307, 0.964], ["B", 0.5861, 0.2574, 0.6904], ["O", 0.649, 0.8101, 0.9639], ["O", 0.6923, 0.232, 0.6811], ["O", 0.2099, 0.7015, 0.6869], ["O", 0.5143, 0.548, 0.7335], ["Al", 0.4822, 0.1761, 0.8557], ["O", 0.2024, 0.924, 0.7516], ["O", 0.6796, 0.8376, 0.6305], ["O", 0.3618, 0.1096, 0.7245], ["O", 0.2356, 0.8516, 0.9599], ["O", 0.532, 0.5098, 0.631], ["O", 0.749, 0.0402, 0.6597], ["O", 0.4429, 0.0898, 0.8238], ["B", 0.7746, 0.5402, 0.7922], ["O", 0.1856, 0.0268, 0.6677], ["O", 0.7855, 0.6181, 0.6314], ["O", 0.8848, 0.5116, 0.8816], ["O", 0.4354, 0.8496, 0.8748], ["O", 0.665, 0.7678, 0.7088], ["O", 0.3872, 0.1679, 0.9648], ["O", 0.3216, 0.5951, 0.8234], ["Al", 0.282, 0.8496, 0.8629], ["O", 0.4291, 0.3157, 0.7508], ["Al", 0.7618, 0.1796, 0.8543], ["O", 0.4499, 0.7817, 0.7302], ["O", 0.6734, 0.4356, 0.9093], ["O", 0.6133, 0.9367, 0.9123], ["B", 0.4504, 0.8629, 0.645], ["O", 0.7918, 0.0706, 0.8765], ["O", 0.2213, 0.9801, 0.9193], ["O", 0.3344, 0.0258, 0.8757], ["O", 0.7371, 0.7703, 0.7617], ["O", 0.3399, 0.7438, 0.6309], ["O", 0.6409, 0.2128, 0.8694], ["O", 0.9365, 0.3114, 0.6809], ["Al", 0.713, 0.673, 0.8412], ["B", 0.7826, 0.1325, 0.7959], ["B", 0.4553, 0.2437, 0.7308], ["O", 0.4584, 0.4974, 0.7818], ["O", 0.1915, 0.4827, 0.6598], ["B", 0.6407, 0.5273, 0.8963], ["O", 0.8335, 0.664, 0.9606], ["O", 0.2384, 0.6755, 0.7733], ["O", 0.8848, 0.2673, 0.786], ["O", 0.7702, 0.5729, 0.7642], ["B", 0.8887, 0.0811, 0.9489], ["O", 0.9122, 0.9453, 0.802], ["O", 0.4523, 0.3133, 0.8565], ["Al", 0.399, 0.8097, 0.7646], ["O", 0.8413, 0.2498, 0.6266], ["O", 0.9142, 0.8001, 0.8515], ["O", 0.7634, 0.4196, 0.8004], ["B", 0.8231, 0.2587, 0.6969], ["B", 0.0817, 0.8452, 0.7666], ["O", 0.3104, 0.6855, 0.9643], ["O", 0.3022, 0.4064, 0.8527], ["B", 0.8118, 0.3725, 0.9484], ["Al", 0.8791, 0.1841, 0.7515], ["Al", 0.5103, 0.2915, 0.9421], ["B", 0.4686, 0.8675, 0.9016], ["B", 0.2846, 0.4566, 0.6736], ["O", 0.482, 0.2337, 0.6717], ["O", 0.0847, 0.8255, 0.7947], ["O", 0.9325, 0.7424, 0.9149], ["B", 0.6594, 0.5647, 0.6448], ["O", 0.3675, 0.8247, 0.922], ["O", 0.3582, 0.2132, 0.6298], ["O", 0.4376, 0.1954, 0.9112], ["B", 0.7945, 0.8769, 0.6991], ["O", 0.0741, 0.0131, 0.6279], ["O", 0.7834, 0.1041, 0.9616], ["O", 0.3852, 0.5719, 0.9338], ["Al", 0.5569, 0.5877, 0.6966], ["B", 0.3532, 0.8291, 0.9512], ["Al", 0.3721, 0.734, 0.6966], ["O", 0.5311, 0.5342, 0.8352], ["B", 0.4674, 0.4514, 0.7564], ["Al", 0.2162, 0.672, 0.8085], ["O", 0.8189, 0.8785, 0.6711]]}, "definitions": "The barrier for holes is the channel's valence edge less the insulator's, and that for electrons is the insulator's conduction edge less the channel's. By our own rule, the glass's valence edge passes over one filled level for every 20 anions, which in oxides usually puts it 0.2 to 0.7 eV under the highest, and with nitrogen can put it further. Its conduction edge passes over up to as many empty levels that are spread over fewer than ten atoms.", "run_times": ["r²SCAN and HSE06 on the channel's crystal (4 atoms): 11 s on 16 vCPUs (Intel Xeon).", "melt, quench and vibrations of the glass with PET-MAD, 6 runs (125 atoms): 2,730 to 4,845 s each on 4 vCPUs (AMD EPYC).", "r²SCAN relaxation of the glass in the DFT code, 6 runs (125 atoms): 120 to 436 s each on 16 vCPUs (AMD EPYC, Intel Xeon).", "levels of the glass in the DFT code, once with HSE06 and twice with dielectric-dependent PBE0, 6 runs (125 atoms): 251 to 324 s each on 16 vCPUs (AMD EPYC, Intel Xeon).", "melt and quench of the insulator on the channel with PET-MAD, 10 runs (312 atoms): 1,306 to 6,150 s each on 16 vCPUs (AMD EPYC, Intel Xeon).", "r²SCAN relaxation of the stack in the DFT code, 10 runs (402 atoms): 336 to 803 s each on 16 vCPUs (AMD EPYC, Intel Xeon)."]}